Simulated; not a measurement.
{"material": "amorphous P₀.₈La₀.₂O₂.₃ on GaN", "family": "amorphous insulators on GaN and silicon carbide", "design": {"channel": "GaN", "host": "P", "guest": "La", "share": 0.2, "nitrogen": 0}, "what": "one periodic stack of amorphous P₀.₈La₀.₂O₂.₃ and GaN(0001), with two interfaces", "formula": "Ga120La7H18N120O87P27", "method": "Quenched from the melt with the learned potential PET-MAD, and partly relaxed in r²SCAN with the channel's inner planes held. The barriers use this stack's line-up, HSE06 edges for the channel, and dielectric-dependent PBE0 edges for the vibrating glass. The channel is two mirrored halves, whose backs are capped with hydrogen and face each other across a gap.", "check_against_measurements": {"summary": "Barriers for holes were compared with 18 photoemission values from three groups, mostly of simple oxides on GaN. A change of insulator within one group's values was 0.63 eV off, against 1.03 eV for predicting no change, but among the metal oxides alone it was hardly better than predicting no change. Barriers for electrons failed the same check (1.6 eV off, no better than no change), and oxynitrides, the interface's own dipole and the other properties are unchecked.", "properties": {"barrier for holes": {"bar": "missed, with an error in a change of 0.63 eV, where 0.5 was allowed and predicting no change gives 1.03", "least_change_taken_as_resolved": "0.65 eV"}}, "failed": {"barrier for electrons": "an error in a change of 1.63 eV, against a bar of 0.50 and 1.60 for predicting no change"}}, "known_limit": "Against 12 measured cases on GaN and SiC, ten of this method's conduction edges were within about 0.8 eV, as often high as low. MgO's was about 3 eV too low, and that of an oxide of Al and Ti 1.5 eV too high. So a change in the barrier for electrons between insulators was no better than predicting none.", "caveats": ["By our own rule, a cell is partly crystallised if its cations' strongest Bragg peak is over half a perfect crystal's. Glassy ones have 0.15 to 0.4 of it, and some lie between.", "The hybrid's gaps of these glasses can miss those of real films by about 2 eV either way. Silica's is 9.9 eV against a measured 8.9 (Afanas'ev and Stesmans, 2000), and MgO's barriers on GaN are 2.3 eV for holes and 0.1 for electrons, against a measured 1.2 and 2.8 (Supardan and colleagues, 2019)."], "quench_ps": 13.8, "partly_crystallised": false, "strongest_bragg_peak_of_the_cations": 0.209, "barriers_ev": {"electrons": 4.206, "holes": 1.673}, "r2scan_gap_at_one_k_point_ev": 1.56, "largest_force_left_ev_angstrom": 0.155, "structure_from_learned_potential": {"lattice_angstrom": [[9.567, 5.524, 0.0], [-9.567, 5.524, 0.0], [0.0, 0.0, 48.905]], "sites_fractional": [["Ga", 0.005, 0.5148, 0.5777], ["Ga", 0.1696, 0.8349, 0.5778], ["Ga", 0.9979, 0.002, 0.5728], ["Ga", 0.1646, 0.3302, 0.5722], ["Ga", 0.3345, 0.6647, 0.5712], ["Ga", 0.3342, 0.1647, 0.5706], ["Ga", 0.4994, 0.4957, 0.5731], ["Ga", 0.6666, 0.8344, 0.5721], ["Ga", 0.4961, 0.998, 0.5733], ["Ga", 0.6648, 0.3332, 0.5714], ["Ga", 0.8341, 0.6698, 0.574], ["Ga", 0.8334, 0.1725, 0.5722], ["N", 0.1702, 0.67, 0.5614], ["N", 0.3352, 0.9998, 0.5595], ["N", 0.1659, 0.1646, 0.5596], ["N", 0.3329, 0.4961, 0.5604], ["N", 0.4997, 0.8334, 0.5603], ["N", 0.4995, 0.3334, 0.5584], ["N", 0.6641, 0.6665, 0.561], ["N", 0.8313, 0.0033, 0.5602], ["N", 0.6636, 0.1646, 0.5603], ["N", 0.8336, 0.5008, 0.5613], ["N", 0.0031, 0.8373, 0.5617], ["N", 0.0012, 0.3418, 0.5619], ["Ga", 0.166, 0.6673, 0.5213], ["Ga", 0.3331, 0.999, 0.5204], ["Ga", 0.1666, 0.166, 0.52], ["Ga", 0.3336, 0.4991, 0.5203], ["Ga", 0.4999, 0.8338, 0.5202], ["Ga", 0.4999, 0.3334, 0.5195], ["Ga", 0.6666, 0.6661, 0.5207], ["Ga", 0.8334, 0.0006, 0.5202], ["Ga", 0.6655, 0.1659, 0.5203], ["Ga", 0.8343, 0.5004, 0.5211], ["Ga", 0.0017, 0.8341, 0.5215], ["Ga", 0.0004, 0.3359, 0.5211], ["N", 0.0, 0.5, 0.5075], ["N", 0.1667, 0.8333, 0.5075], ["N", 0.0, 0.0, 0.5075], ["N", 0.1667, 0.3333, 0.5075], ["N", 0.3333, 0.6667, 0.5075], ["N", 0.3333, 0.1667, 0.5075], ["N", 0.5, 0.5, 0.5075], ["N", 0.6667, 0.8333, 0.5075], ["N", 0.5, 0.0, 0.5075], ["N", 0.6667, 0.3333, 0.5075], ["N", 0.8333, 0.6667, 0.5075], ["N", 0.8333, 0.1667, 0.5075], ["Ga", 0.0, 0.5, 0.4675], ["Ga", 0.1667, 0.8333, 0.4675], ["Ga", 0.0, 0.0, 0.4675], ["Ga", 0.1667, 0.3333, 0.4675], ["Ga", 0.3333, 0.6667, 0.4675], ["Ga", 0.3333, 0.1667, 0.4675], ["Ga", 0.5, 0.5, 0.4675], ["Ga", 0.6667, 0.8333, 0.4675], ["Ga", 0.5, 0.0, 0.4675], ["Ga", 0.6667, 0.3333, 0.4675], ["Ga", 0.8333, 0.6667, 0.4675], ["Ga", 0.8333, 0.1667, 0.4675], ["N", 0.1667, 0.6667, 0.4544], ["N", 0.3333, 1.0, 0.4544], ["N", 0.1667, 0.1667, 0.4544], ["N", 0.3333, 0.5, 0.4544], ["N", 0.5, 0.8333, 0.4544], ["N", 0.5, 0.3333, 0.4544], ["N", 0.6667, 0.6667, 0.4544], ["N", 0.8333, 1.0, 0.4544], ["N", 0.6667, 0.1667, 0.4544], ["N", 0.8333, 0.5, 0.4544], ["N", 0.0, 0.8333, 0.4544], ["N", 1.0, 0.3333, 0.4544], ["Ga", 0.1667, 0.6667, 0.4144], ["Ga", 0.3333, 1.0, 0.4144], ["Ga", 0.1667, 0.1667, 0.4144], ["Ga", 0.3333, 0.5, 0.4144], ["Ga", 0.5, 0.8333, 0.4144], ["Ga", 0.5, 0.3333, 0.4144], ["Ga", 0.6667, 0.6667, 0.4144], ["Ga", 0.8333, 1.0, 0.4144], ["Ga", 0.6667, 0.1667, 0.4144], ["Ga", 0.8333, 0.5, 0.4144], ["Ga", 0.0, 0.8333, 0.4144], ["Ga", 1.0, 0.3333, 0.4144], ["N", 0.0, 0.5, 0.4013], ["N", 0.1667, 0.8333, 0.4013], ["N", 0.0, 0.0, 0.4013], ["N", 0.1667, 0.3333, 0.4013], ["N", 0.3333, 0.6667, 0.4013], ["N", 0.3333, 0.1667, 0.4013], ["N", 0.5, 0.5, 0.4013], ["N", 0.6667, 0.8333, 0.4013], ["N", 0.5, 0.0, 0.4013], ["N", 0.6667, 0.3333, 0.4013], ["N", 0.8333, 0.6667, 0.4013], ["N", 0.8333, 0.1667, 0.4013], ["Ga", 0.0, 0.5, 0.3613], ["Ga", 0.1667, 0.8333, 0.3613], ["Ga", 0.0, 0.0, 0.3613], ["Ga", 0.1667, 0.3333, 0.3613], ["Ga", 0.3333, 0.6667, 0.3613], ["Ga", 0.3333, 0.1667, 0.3613], ["Ga", 0.5, 0.5, 0.3613], ["Ga", 0.6667, 0.8333, 0.3613], ["Ga", 0.5, 0.0, 0.3613], ["Ga", 0.6667, 0.3333, 0.3613], ["Ga", 0.8333, 0.6667, 0.3613], ["Ga", 0.8333, 0.1667, 0.3613], ["N", 0.1667, 0.6667, 0.3482], ["N", 0.3333, 1.0, 0.3482], ["N", 0.1667, 0.1667, 0.3482], ["N", 0.3333, 0.5, 0.3482], ["N", 0.5, 0.8333, 0.3482], ["N", 0.5, 0.3333, 0.3482], ["N", 0.6667, 0.6667, 0.3482], ["N", 0.8333, 1.0, 0.3482], ["N", 0.6667, 0.1667, 0.3482], ["N", 0.8333, 0.5, 0.3482], ["N", 0.0, 0.8333, 0.3482], ["N", 1.0, 0.3333, 0.3482], ["H", 0.3333, 1.0, 0.3273], ["H", 0.1667, 0.1667, 0.3273], ["H", 0.3333, 0.5, 0.3273], ["H", 0.5, 0.8333, 0.3273], ["H", 0.6667, 0.6667, 0.3273], ["H", 0.6667, 0.1667, 0.3273], ["H", 0.8333, 0.5, 0.3273], ["H", 0.0, 0.8333, 0.3273], ["H", 1.0, 0.3333, 0.3273], ["Ga", 0.9994, 0.499, 0.0015], ["Ga", 0.1644, 0.828, 0.0014], ["Ga", 0.006, 0.9959, 0.9979], ["Ga", 0.1682, 0.3371, 0.9989], ["Ga", 0.333, 0.6604, 0.9975], ["Ga", 0.3352, 0.1694, 0.0027], ["Ga", 0.5055, 0.5008, 0.0015], ["Ga", 0.6662, 0.8274, 0.9982], ["Ga", 0.4969, 0.0036, 0.999], ["Ga", 0.6679, 0.3341, 0.0025], ["Ga", 0.8318, 0.6655, 0.0015], ["Ga", 0.8346, 0.1678, 0.001], ["N", 0.1692, 0.664, 0.0126], ["N", 0.3291, 0.9973, 0.0136], ["N", 0.1644, 0.1671, 0.0119], ["N", 0.3367, 0.499, 0.0129], ["N", 0.4991, 0.8341, 0.0099], ["N", 0.5026, 0.3339, 0.0148], ["N", 0.6678, 0.6685, 0.0151], ["N", 0.8368, 0.998, 0.01], ["N", 0.6647, 0.1628, 0.0138], ["N", 0.8347, 0.5018, 0.0146], ["N", 0.0002, 0.8322, 0.0135], ["N", 0.0019, 0.3331, 0.0139], ["Ga", 0.1675, 0.6661, 0.0529], ["Ga", 0.3331, 0.9994, 0.0534], ["Ga", 0.1655, 0.1669, 0.0526], ["Ga", 0.3337, 0.5, 0.0528], ["Ga", 0.4998, 0.8332, 0.0517], ["Ga", 0.5008, 0.3342, 0.0541], ["Ga", 0.6668, 0.6671, 0.0538], ["Ga", 0.8338, 0.999, 0.052], ["Ga", 0.6661, 0.1656, 0.0534], ["Ga", 0.8338, 0.5007, 0.0538], ["Ga", 0.9998, 0.8335, 0.0533], ["Ga", 0.0007, 0.3334, 0.0533], ["N", 0.0, 0.5, 0.0662], ["N", 0.1667, 0.8333, 0.0662], ["N", 0.0, 0.0, 0.0662], ["N", 0.1667, 0.3333, 0.0662], ["N", 0.3333, 0.6667, 0.0662], ["N", 0.3333, 0.1667, 0.0662], ["N", 0.5, 0.5, 0.0662], ["N", 0.6667, 0.8333, 0.0662], ["N", 0.5, 0.0, 0.0662], ["N", 0.6667, 0.3333, 0.0662], ["N", 0.8333, 0.6667, 0.0662], ["N", 0.8333, 0.1667, 0.0662], ["Ga", 0.0, 0.5, 0.1062], ["Ga", 0.1667, 0.8333, 0.1062], ["Ga", 0.0, 0.0, 0.1062], ["Ga", 0.1667, 0.3333, 0.1062], ["Ga", 0.3333, 0.6667, 0.1062], ["Ga", 0.3333, 0.1667, 0.1062], ["Ga", 0.5, 0.5, 0.1062], ["Ga", 0.6667, 0.8333, 0.1062], ["Ga", 0.5, 0.0, 0.1062], ["Ga", 0.6667, 0.3333, 0.1062], ["Ga", 0.8333, 0.6667, 0.1062], ["Ga", 0.8333, 0.1667, 0.1062], ["N", 0.1667, 0.6667, 0.1193], ["N", 0.3333, 1.0, 0.1193], ["N", 0.1667, 0.1667, 0.1193], ["N", 0.3333, 0.5, 0.1193], ["N", 0.5, 0.8333, 0.1193], ["N", 0.5, 0.3333, 0.1193], ["N", 0.6667, 0.6667, 0.1193], ["N", 0.8333, 1.0, 0.1193], ["N", 0.6667, 0.1667, 0.1193], ["N", 0.8333, 0.5, 0.1193], ["N", 0.0, 0.8333, 0.1193], ["N", 1.0, 0.3333, 0.1193], ["Ga", 0.1667, 0.6667, 0.1593], ["Ga", 0.3333, 1.0, 0.1593], ["Ga", 0.1667, 0.1667, 0.1593], ["Ga", 0.3333, 0.5, 0.1593], ["Ga", 0.5, 0.8333, 0.1593], ["Ga", 0.5, 0.3333, 0.1593], ["Ga", 0.6667, 0.6667, 0.1593], ["Ga", 0.8333, 1.0, 0.1593], ["Ga", 0.6667, 0.1667, 0.1593], ["Ga", 0.8333, 0.5, 0.1593], ["Ga", 0.0, 0.8333, 0.1593], ["Ga", 1.0, 0.3333, 0.1593], ["N", 0.0, 0.5, 0.1724], ["N", 0.1667, 0.8333, 0.1724], ["N", 0.0, 0.0, 0.1724], ["N", 0.1667, 0.3333, 0.1724], ["N", 0.3333, 0.6667, 0.1724], ["N", 0.3333, 0.1667, 0.1724], ["N", 0.5, 0.5, 0.1724], ["N", 0.6667, 0.8333, 0.1724], ["N", 0.5, 0.0, 0.1724], ["N", 0.6667, 0.3333, 0.1724], ["N", 0.8333, 0.6667, 0.1724], ["N", 0.8333, 0.1667, 0.1724], ["Ga", 0.0, 0.5, 0.2124], ["Ga", 0.1667, 0.8333, 0.2124], ["Ga", 0.0, 0.0, 0.2124], ["Ga", 0.1667, 0.3333, 0.2124], ["Ga", 0.3333, 0.6667, 0.2124], ["Ga", 0.3333, 0.1667, 0.2124], ["Ga", 0.5, 0.5, 0.2124], ["Ga", 0.6667, 0.8333, 0.2124], ["Ga", 0.5, 0.0, 0.2124], ["Ga", 0.6667, 0.3333, 0.2124], ["Ga", 0.8333, 0.6667, 0.2124], ["Ga", 0.8333, 0.1667, 0.2124], ["N", 0.1667, 0.6667, 0.2255], ["N", 0.3333, 1.0, 0.2255], ["N", 0.1667, 0.1667, 0.2255], ["N", 0.3333, 0.5, 0.2255], ["N", 0.5, 0.8333, 0.2255], ["N", 0.5, 0.3333, 0.2255], ["N", 0.6667, 0.6667, 0.2255], ["N", 0.8333, 1.0, 0.2255], ["N", 0.6667, 0.1667, 0.2255], ["N", 0.8333, 0.5, 0.2255], ["N", 0.0, 0.8333, 0.2255], ["N", 1.0, 0.3333, 0.2255], ["H", 0.3333, 1.0, 0.2464], ["H", 0.1667, 0.1667, 0.2464], ["H", 0.3333, 0.5, 0.2464], ["H", 0.5, 0.8333, 0.2464], ["H", 0.6667, 0.6667, 0.2464], ["H", 0.6667, 0.1667, 0.2464], ["H", 0.8333, 0.5, 0.2464], ["H", 0.0, 0.8333, 0.2464], ["H", 1.0, 0.3333, 0.2464], ["P", 0.7819, 0.4864, 0.7527], ["P", 0.011, 0.6091, 0.7925], ["P", 0.7058, 0.834, 0.8004], ["O", 0.2778, 0.2002, 0.8862], ["O", 0.054, 0.981, 0.9597], ["P", 0.9281, 0.6837, 0.628], ["O", 0.7271, 0.401, 0.8282], ["O", 0.3693, 0.2007, 0.9659], ["P", 0.6056, 0.9268, 0.6277], ["O", 0.5196, 0.4166, 0.8115], ["O", 0.3605, 0.6469, 0.6092], ["O", 0.3114, 0.3998, 0.6954], ["O", 0.6504, 0.678, 0.8125], ["O", 0.4583, 0.3344, 0.7254], ["O", 0.5142, 0.8178, 0.6509], ["O", 0.1351, 0.8043, 0.9633], ["O", 0.5987, 0.8749, 0.8056], ["O", 0.2941, 0.4837, 0.6495], ["O", 0.9624, 0.4747, 0.9642], ["O", 0.1287, 0.6563, 0.7717], ["O", 0.3862, 0.8971, 0.7722], ["O", 0.8201, 0.7032, 0.6108], ["O", 0.5974, 0.489, 0.8602], ["O", 0.2903, 0.7019, 0.8581], ["O", 0.975, 0.2082, 0.6455], ["O", 0.7146, 0.2521, 0.8796], ["O", 0.0309, 0.1202, 0.8709], ["O", 0.4702, 0.9597, 0.8622], ["O", 0.774, 0.0257, 0.8573], ["O", 0.7212, 0.0407, 0.6464], ["O", 0.6993, 0.7973, 0.7673], ["P", 0.3823, 0.7689, 0.6698], ["P", 0.0726, 0.1673, 0.6273], ["O", 0.8228, 0.2198, 0.6091], ["O", 0.9756, 0.0414, 0.6095], ["O", 0.5076, 0.5501, 0.7716], ["P", 0.6408, 0.6508, 0.7537], ["P", 0.4981, 0.3208, 0.6198], ["O", 0.5243, 0.1297, 0.7949], ["P", 0.2455, 0.49, 0.9421], ["O", 0.8968, 0.2002, 0.8966], ["P", 0.2935, 0.2596, 0.7132], ["O", 0.6635, 0.8552, 0.6106], ["O", 0.1652, 0.2926, 0.6093], ["O", 0.022, 0.8579, 0.8665], ["La", 0.2547, 0.9982, 0.6493], ["O", 0.6027, 0.229, 0.7097], ["La", 0.4877, 0.4024, 0.9039], ["O", 0.2845, 0.1505, 0.6944], ["O", 0.4254, 0.1121, 0.7476], ["O", 0.8388, 0.2096, 0.9642], ["La", 0.6507, 0.1458, 0.8358], ["O", 0.2356, 0.8645, 0.8859], ["O", 0.0069, 0.6488, 0.6051], ["La", 0.0854, 0.9465, 0.8205], ["La", 0.3099, 0.7173, 0.8039], ["P", 0.3961, 0.5191, 0.6754], ["O", 0.6147, 0.6445, 0.7245], ["P", 0.6759, 0.6536, 0.952], ["O", 0.8272, 0.3402, 0.9234], ["P", 0.1996, 0.2278, 0.8642], ["O", 0.0222, 0.811, 0.6448], ["O", 0.0062, 0.6387, 0.8872], ["O", 0.2469, 0.9018, 0.6106], ["O", 0.6382, 0.3444, 0.7564], ["O", 0.9683, 0.7156, 0.799], ["La", 0.0923, 0.4858, 0.875], ["P", 0.3193, 0.8535, 0.86], ["P", 0.7506, 0.1978, 0.9047], ["O", 0.539, 0.5519, 0.6694], ["O", 0.0406, 0.8367, 0.9178], ["P", 0.833, 0.2031, 0.6396], ["O", 0.4677, 0.0364, 0.9624], ["O", 0.7, 0.3366, 0.9653], ["O", 0.1686, 0.361, 0.9618], ["O", 0.3577, 0.4784, 0.9264], ["O", 0.4928, 0.4519, 0.6106], ["P", 0.3962, 0.0357, 0.7785], ["O", 0.2545, 0.8725, 0.8334], ["O", 0.7495, 0.6037, 0.7626], ["O", 0.3824, 0.5485, 0.8137], ["O", 0.67, 0.6311, 0.9218], ["O", 0.2604, 0.0268, 0.7866], ["O", 0.9477, 0.2748, 0.848], ["O", 0.3099, 0.6241, 0.9606], ["O", 0.2508, 0.6812, 0.6508], ["O", 0.6555, 0.0708, 0.9192], ["O", 0.2075, 0.1795, 0.8356], ["P", 0.5934, 0.385, 0.8396], ["O", 0.1026, 0.4841, 0.6181], ["P", 0.9073, 0.1486, 0.8663], ["O", 0.2676, 0.0095, 0.9329], ["O", 0.3705, 0.8813, 0.6828], ["P", 0.5069, 0.5435, 0.8048], ["O", 0.8264, 0.5075, 0.7237], ["O", 0.6611, 0.7806, 0.9616], ["O", 0.8507, 0.5583, 0.6469], ["O", 0.2279, 0.3775, 0.8662], ["O", 0.051, 0.5518, 0.8169], ["La", 0.6966, 0.4268, 0.6776], ["P", 0.2443, 0.5661, 0.6295], ["O", 0.855, 0.9234, 0.8071], ["P", 0.0678, 0.7931, 0.8878], ["O", 0.5553, 0.5165, 0.9653], ["P", 0.12, 0.9069, 0.945], ["O", 0.5002, 0.2117, 0.9238], ["O", 0.1451, 0.4948, 0.9214], ["O", 0.3677, 0.1875, 0.6085], ["O", 0.5275, 0.9857, 0.6127], ["O", 0.8168, 0.6757, 0.9641], ["O", 0.1981, 0.2431, 0.7351], ["O", 0.152, 0.1394, 0.6483], ["O", 0.8741, 0.4797, 0.7753], ["O", 0.3897, 0.6541, 0.6878], ["P", 0.5299, 0.2465, 0.7335], ["O", 0.4943, 0.2351, 0.847], ["P", 0.8329, 0.3397, 0.9552], ["P", 0.4148, 0.1207, 0.9467], ["O", 0.8053, 0.2891, 0.6587], ["O", 0.4931, 0.2964, 0.6505], ["O", 0.633, 0.3285, 0.6088]]}, "structure_after_r2scan": {"lattice_angstrom": [[9.567, 5.524, 0.0], [-9.567, 5.524, 0.0], [0.0, 0.0, 48.905]], "sites_fractional": [["Ga", 0.006, 0.5137, 0.577], ["Ga", 0.1729, 0.8323, 0.578], ["Ga", 0.9995, 0.0014, 0.5728], ["Ga", 0.1659, 0.3294, 0.5726], ["Ga", 0.3359, 0.6628, 0.5721], ["Ga", 0.3368, 0.1654, 0.5707], ["Ga", 0.5006, 0.4949, 0.5737], ["Ga", 0.6675, 0.8342, 0.5722], ["Ga", 0.4911, 0.9942, 0.5756], ["Ga", 0.6676, 0.3329, 0.5712], ["Ga", 0.8345, 0.6682, 0.5744], ["Ga", 0.8334, 0.171, 0.5727], ["N", 0.1725, 0.6677, 0.5611], ["N", 0.3357, 0.0003, 0.5593], ["N", 0.1676, 0.1642, 0.5596], ["N", 0.3344, 0.4949, 0.5605], ["N", 0.4996, 0.8332, 0.5609], ["N", 0.502, 0.3341, 0.5584], ["N", 0.6653, 0.666, 0.5612], ["N", 0.8329, 0.0029, 0.5603], ["N", 0.6622, 0.1614, 0.561], ["N", 0.8356, 0.5013, 0.5609], ["N", 0.0044, 0.8358, 0.5622], ["N", 0.002, 0.3401, 0.562], ["Ga", 0.1668, 0.6673, 0.5213], ["Ga", 0.3337, 0.9992, 0.5204], ["Ga", 0.1669, 0.1661, 0.5201], ["Ga", 0.3338, 0.4991, 0.5205], ["Ga", 0.4997, 0.8342, 0.5207], ["Ga", 0.5001, 0.3336, 0.5196], ["Ga", 0.6666, 0.666, 0.5209], ["Ga", 0.8335, 0.0007, 0.5203], ["Ga", 0.6648, 0.165, 0.5209], ["Ga", 0.8344, 0.5006, 0.521], ["Ga", 0.002, 0.834, 0.5217], ["Ga", 0.0005, 0.3357, 0.5213], ["N", 0.0, 0.5, 0.5075], ["N", 0.1667, 0.8333, 0.5075], ["N", 0.0, 0.0, 0.5075], ["N", 0.1667, 0.3333, 0.5075], ["N", 0.3333, 0.6667, 0.5075], ["N", 0.3333, 0.1667, 0.5075], ["N", 0.5, 0.5, 0.5075], ["N", 0.6667, 0.8333, 0.5075], ["N", 0.5, 0.0, 0.5075], ["N", 0.6667, 0.3333, 0.5075], ["N", 0.8333, 0.6667, 0.5075], ["N", 0.8333, 0.1667, 0.5075], ["Ga", 0.0, 0.5, 0.4675], ["Ga", 0.1667, 0.8333, 0.4675], ["Ga", 0.0, 0.0, 0.4675], ["Ga", 0.1667, 0.3333, 0.4675], ["Ga", 0.3333, 0.6667, 0.4675], ["Ga", 0.3333, 0.1667, 0.4675], ["Ga", 0.5, 0.5, 0.4675], ["Ga", 0.6667, 0.8333, 0.4675], ["Ga", 0.5, 0.0, 0.4675], ["Ga", 0.6667, 0.3333, 0.4675], ["Ga", 0.8333, 0.6667, 0.4675], ["Ga", 0.8333, 0.1667, 0.4675], ["N", 0.1667, 0.6667, 0.4544], ["N", 0.3333, 1.0, 0.4544], ["N", 0.1667, 0.1667, 0.4544], ["N", 0.3333, 0.5, 0.4544], ["N", 0.5, 0.8333, 0.4544], ["N", 0.5, 0.3333, 0.4544], ["N", 0.6667, 0.6667, 0.4544], ["N", 0.8333, 1.0, 0.4544], ["N", 0.6667, 0.1667, 0.4544], ["N", 0.8333, 0.5, 0.4544], ["N", 0.0, 0.8333, 0.4544], ["N", 1.0, 0.3333, 0.4544], ["Ga", 0.1667, 0.6667, 0.4144], ["Ga", 0.3333, 1.0, 0.4144], ["Ga", 0.1667, 0.1667, 0.4144], ["Ga", 0.3333, 0.5, 0.4144], ["Ga", 0.5, 0.8333, 0.4144], ["Ga", 0.5, 0.3333, 0.4144], ["Ga", 0.6667, 0.6667, 0.4144], ["Ga", 0.8333, 1.0, 0.4144], ["Ga", 0.6667, 0.1667, 0.4144], ["Ga", 0.8333, 0.5, 0.4144], ["Ga", 0.0, 0.8333, 0.4144], ["Ga", 1.0, 0.3333, 0.4144], ["N", 0.0, 0.5, 0.4013], ["N", 0.1667, 0.8333, 0.4013], ["N", 0.0, 0.0, 0.4013], ["N", 0.1667, 0.3333, 0.4013], ["N", 0.3333, 0.6667, 0.4013], ["N", 0.3333, 0.1667, 0.4013], ["N", 0.5, 0.5, 0.4013], ["N", 0.6667, 0.8333, 0.4013], ["N", 0.5, 0.0, 0.4013], ["N", 0.6667, 0.3333, 0.4013], ["N", 0.8333, 0.6667, 0.4013], ["N", 0.8333, 0.1667, 0.4013], ["Ga", 0.0, 0.5, 0.3613], ["Ga", 0.1667, 0.8333, 0.3613], ["Ga", 0.0, 0.0, 0.3613], ["Ga", 0.1667, 0.3333, 0.3613], ["Ga", 0.3333, 0.6667, 0.3613], ["Ga", 0.3333, 0.1667, 0.3613], ["Ga", 0.5, 0.5, 0.3613], ["Ga", 0.6667, 0.8333, 0.3613], ["Ga", 0.5, 0.0, 0.3613], ["Ga", 0.6667, 0.3333, 0.3613], ["Ga", 0.8333, 0.6667, 0.3613], ["Ga", 0.8333, 0.1667, 0.3613], ["N", 0.1667, 0.6667, 0.3482], ["N", 0.3333, 1.0, 0.3482], ["N", 0.1667, 0.1667, 0.3482], ["N", 0.3333, 0.5, 0.3482], ["N", 0.5, 0.8333, 0.3482], ["N", 0.5, 0.3333, 0.3482], ["N", 0.6667, 0.6667, 0.3482], ["N", 0.8333, 1.0, 0.3482], ["N", 0.6667, 0.1667, 0.3482], ["N", 0.8333, 0.5, 0.3482], ["N", 0.0, 0.8333, 0.3482], ["N", 1.0, 0.3333, 0.3482], ["H", 0.3333, 1.0, 0.3273], ["H", 0.1667, 0.1667, 0.3273], ["H", 0.3333, 0.5, 0.3273], ["H", 0.5, 0.8333, 0.3273], ["H", 0.6667, 0.6667, 0.3273], ["H", 0.6667, 0.1667, 0.3273], ["H", 0.8333, 0.5, 0.3273], ["H", 0.0, 0.8333, 0.3273], ["H", 1.0, 0.3333, 0.3273], ["Ga", 0.9986, 0.4993, 0.001], ["Ga", 0.1626, 0.8286, 0.0013], ["Ga", 0.0049, 0.997, 0.9982], ["Ga", 0.167, 0.3376, 0.9983], ["Ga", 0.3299, 0.6599, 0.9967], ["Ga", 0.3342, 0.1698, 0.0025], ["Ga", 0.5049, 0.5009, 0.0012], ["Ga", 0.6646, 0.8276, 0.9983], ["Ga", 0.4947, 0.0032, 0.9986], ["Ga", 0.6674, 0.3341, 0.0019], ["Ga", 0.8311, 0.6665, 0.0015], ["Ga", 0.834, 0.1678, 0.0017], ["N", 0.1676, 0.6647, 0.0125], ["N", 0.328, 0.9977, 0.0136], ["N", 0.1643, 0.1685, 0.012], ["N", 0.3361, 0.4998, 0.0125], ["N", 0.4969, 0.8335, 0.0097], ["N", 0.5025, 0.3342, 0.0145], ["N", 0.6668, 0.6687, 0.0151], ["N", 0.8353, 0.9977, 0.0105], ["N", 0.6628, 0.1625, 0.0137], ["N", 0.8336, 0.5019, 0.0143], ["N", 0.999, 0.8328, 0.0138], ["N", 0.002, 0.3344, 0.014], ["Ga", 0.1673, 0.6662, 0.0527], ["Ga", 0.3329, 0.9995, 0.0533], ["Ga", 0.1655, 0.1674, 0.0525], ["Ga", 0.3336, 0.5001, 0.0524], ["Ga", 0.4992, 0.833, 0.0514], ["Ga", 0.501, 0.3343, 0.0538], ["Ga", 0.6667, 0.667, 0.0537], ["Ga", 0.8336, 0.9988, 0.052], ["Ga", 0.6655, 0.1656, 0.0532], ["Ga", 0.8336, 0.5007, 0.0536], ["Ga", 0.9997, 0.8335, 0.0533], ["Ga", 0.0011, 0.3339, 0.0533], ["N", 0.0, 0.5, 0.0662], ["N", 0.1667, 0.8333, 0.0662], ["N", 0.0, 0.0, 0.0662], ["N", 0.1667, 0.3333, 0.0662], ["N", 0.3333, 0.6667, 0.0662], ["N", 0.3333, 0.1667, 0.0662], ["N", 0.5, 0.5, 0.0662], ["N", 0.6667, 0.8333, 0.0662], ["N", 0.5, 0.0, 0.0662], ["N", 0.6667, 0.3333, 0.0662], ["N", 0.8333, 0.6667, 0.0662], ["N", 0.8333, 0.1667, 0.0662], ["Ga", 0.0, 0.5, 0.1062], ["Ga", 0.1667, 0.8333, 0.1062], ["Ga", 0.0, 0.0, 0.1062], ["Ga", 0.1667, 0.3333, 0.1062], ["Ga", 0.3333, 0.6667, 0.1062], ["Ga", 0.3333, 0.1667, 0.1062], ["Ga", 0.5, 0.5, 0.1062], ["Ga", 0.6667, 0.8333, 0.1062], ["Ga", 0.5, 0.0, 0.1062], ["Ga", 0.6667, 0.3333, 0.1062], ["Ga", 0.8333, 0.6667, 0.1062], ["Ga", 0.8333, 0.1667, 0.1062], ["N", 0.1667, 0.6667, 0.1193], ["N", 0.3333, 1.0, 0.1193], ["N", 0.1667, 0.1667, 0.1193], ["N", 0.3333, 0.5, 0.1193], ["N", 0.5, 0.8333, 0.1193], ["N", 0.5, 0.3333, 0.1193], ["N", 0.6667, 0.6667, 0.1193], ["N", 0.8333, 1.0, 0.1193], ["N", 0.6667, 0.1667, 0.1193], ["N", 0.8333, 0.5, 0.1193], ["N", 0.0, 0.8333, 0.1193], ["N", 1.0, 0.3333, 0.1193], ["Ga", 0.1667, 0.6667, 0.1593], ["Ga", 0.3333, 1.0, 0.1593], ["Ga", 0.1667, 0.1667, 0.1593], ["Ga", 0.3333, 0.5, 0.1593], ["Ga", 0.5, 0.8333, 0.1593], ["Ga", 0.5, 0.3333, 0.1593], ["Ga", 0.6667, 0.6667, 0.1593], ["Ga", 0.8333, 1.0, 0.1593], ["Ga", 0.6667, 0.1667, 0.1593], ["Ga", 0.8333, 0.5, 0.1593], ["Ga", 0.0, 0.8333, 0.1593], ["Ga", 1.0, 0.3333, 0.1593], ["N", 0.0, 0.5, 0.1724], ["N", 0.1667, 0.8333, 0.1724], ["N", 0.0, 0.0, 0.1724], ["N", 0.1667, 0.3333, 0.1724], ["N", 0.3333, 0.6667, 0.1724], ["N", 0.3333, 0.1667, 0.1724], ["N", 0.5, 0.5, 0.1724], ["N", 0.6667, 0.8333, 0.1724], ["N", 0.5, 0.0, 0.1724], ["N", 0.6667, 0.3333, 0.1724], ["N", 0.8333, 0.6667, 0.1724], ["N", 0.8333, 0.1667, 0.1724], ["Ga", 0.0, 0.5, 0.2124], ["Ga", 0.1667, 0.8333, 0.2124], ["Ga", 0.0, 0.0, 0.2124], ["Ga", 0.1667, 0.3333, 0.2124], ["Ga", 0.3333, 0.6667, 0.2124], ["Ga", 0.3333, 0.1667, 0.2124], ["Ga", 0.5, 0.5, 0.2124], ["Ga", 0.6667, 0.8333, 0.2124], ["Ga", 0.5, 0.0, 0.2124], ["Ga", 0.6667, 0.3333, 0.2124], ["Ga", 0.8333, 0.6667, 0.2124], ["Ga", 0.8333, 0.1667, 0.2124], ["N", 0.1667, 0.6667, 0.2255], ["N", 0.3333, 1.0, 0.2255], ["N", 0.1667, 0.1667, 0.2255], ["N", 0.3333, 0.5, 0.2255], ["N", 0.5, 0.8333, 0.2255], ["N", 0.5, 0.3333, 0.2255], ["N", 0.6667, 0.6667, 0.2255], ["N", 0.8333, 1.0, 0.2255], ["N", 0.6667, 0.1667, 0.2255], ["N", 0.8333, 0.5, 0.2255], ["N", 0.0, 0.8333, 0.2255], ["N", 1.0, 0.3333, 0.2255], ["H", 0.3333, 1.0, 0.2464], ["H", 0.1667, 0.1667, 0.2464], ["H", 0.3333, 0.5, 0.2464], ["H", 0.5, 0.8333, 0.2464], ["H", 0.6667, 0.6667, 0.2464], ["H", 0.6667, 0.1667, 0.2464], ["H", 0.8333, 0.5, 0.2464], ["H", 0.0, 0.8333, 0.2464], ["H", 1.0, 0.3333, 0.2464], ["P", 0.769, 0.4756, 0.7547], ["P", 0.9927, 0.5944, 0.7963], ["P", 0.6966, 0.8228, 0.8023], ["O", 0.2665, 0.235, 0.8845], ["O", 0.0497, 0.9845, 0.9605], ["P", 0.9411, 0.6835, 0.6281], ["O", 0.7203, 0.3779, 0.8328], ["O", 0.3681, 0.1998, 0.9657], ["P", 0.6175, 0.9231, 0.6287], ["O", 0.5241, 0.406, 0.8128], ["O", 0.3666, 0.642, 0.6096], ["O", 0.3202, 0.3951, 0.6967], ["O", 0.6496, 0.6679, 0.8141], ["O", 0.4064, 0.2941, 0.7337], ["O", 0.5273, 0.8131, 0.6517], ["O", 0.128, 0.8054, 0.9635], ["O", 0.5855, 0.8574, 0.8085], ["O", 0.3072, 0.4814, 0.6505], ["O", 0.9601, 0.4735, 0.9638], ["O", 0.1119, 0.6332, 0.7763], ["O", 0.3698, 0.8749, 0.7766], ["O", 0.8232, 0.6902, 0.6117], ["O", 0.5881, 0.4727, 0.8618], ["O", 0.2513, 0.6769, 0.8603], ["O", 0.9873, 0.2074, 0.6461], ["O", 0.6968, 0.2241, 0.8824], ["O", 0.0178, 0.1077, 0.8661], ["O", 0.4466, 0.9286, 0.866], ["O", 0.7506, 0.9869, 0.8613], ["O", 0.7363, 0.035, 0.6472], ["O", 0.6867, 0.7871, 0.769], ["P", 0.3962, 0.7654, 0.6709], ["P", 0.0811, 0.1649, 0.6272], ["O", 0.8313, 0.2159, 0.6099], ["O", 0.9796, 0.0412, 0.6094], ["O", 0.5028, 0.5372, 0.7737], ["P", 0.6311, 0.6415, 0.7552], ["P", 0.5078, 0.3212, 0.62], ["O", 0.5156, 0.1137, 0.7967], ["P", 0.2342, 0.4881, 0.9411], ["O", 0.8904, 0.1833, 0.896], ["P", 0.2728, 0.2362, 0.7119], ["O", 0.6708, 0.8504, 0.6107], ["O", 0.174, 0.2906, 0.6093], ["O", 0.0044, 0.8517, 0.8671], ["La", 0.2733, 0.0, 0.6487], ["O", 0.5791, 0.2384, 0.7099], ["La", 0.482, 0.4036, 0.9055], ["O", 0.2956, 0.1462, 0.6926], ["O", 0.4346, 0.0885, 0.7485], ["O", 0.8421, 0.2089, 0.9651], ["La", 0.6259, 0.1136, 0.8385], ["O", 0.2112, 0.8497, 0.8876], ["O", 0.0166, 0.6455, 0.605], ["La", 0.081, 0.948, 0.8212], ["La", 0.2922, 0.6914, 0.808], ["P", 0.4063, 0.5129, 0.6768], ["O", 0.5984, 0.6304, 0.7263], ["P", 0.6757, 0.655, 0.9519], ["O", 0.8285, 0.3281, 0.9234], ["P", 0.1827, 0.2386, 0.8606], ["O", 0.0404, 0.8212, 0.6415], ["O", 0.9746, 0.6302, 0.8899], ["O", 0.2721, 0.8964, 0.6093], ["O", 0.6195, 0.3391, 0.7578], ["O", 0.957, 0.7066, 0.8017], ["La", 0.0332, 0.4598, 0.8743], ["P", 0.2941, 0.832, 0.8623], ["P", 0.7458, 0.1772, 0.9066], ["O", 0.5488, 0.5439, 0.6707], ["O", 0.0252, 0.8387, 0.9188], ["P", 0.8433, 0.1984, 0.6403], ["O", 0.4565, 0.0283, 0.9621], ["O", 0.6985, 0.3308, 0.9647], ["O", 0.1624, 0.3586, 0.9613], ["O", 0.3557, 0.4861, 0.9272], ["O", 0.4958, 0.4488, 0.611], ["P", 0.3883, 0.0186, 0.7803], ["O", 0.2417, 0.8627, 0.8352], ["O", 0.7466, 0.6012, 0.7629], ["O", 0.3822, 0.5339, 0.8166], ["O", 0.6704, 0.6335, 0.9218], ["O", 0.2559, 0.0213, 0.7862], ["O", 0.8966, 0.2338, 0.8462], ["O", 0.2902, 0.6211, 0.9603], ["O", 0.2641, 0.6789, 0.6521], ["O", 0.6611, 0.0565, 0.9236], ["O", 0.208, 0.1888, 0.8335], ["P", 0.5851, 0.3657, 0.842], ["O", 0.1107, 0.4801, 0.6205], ["P", 0.8831, 0.1196, 0.8656], ["O", 0.2579, 0.0088, 0.9327], ["O", 0.3867, 0.8798, 0.6836], ["P", 0.5068, 0.531, 0.8069], ["O", 0.819, 0.491, 0.7261], ["O", 0.6569, 0.7791, 0.9618], ["O", 0.8766, 0.569, 0.6495], ["O", 0.1765, 0.3724, 0.8599], ["O", 0.0242, 0.5337, 0.8213], ["La", 0.7109, 0.4253, 0.6787], ["P", 0.254, 0.5622, 0.6308], ["O", 0.846, 0.9171, 0.8082], ["P", 0.0448, 0.7853, 0.8889], ["O", 0.5565, 0.5158, 0.9651], ["P", 0.1109, 0.9074, 0.9452], ["O", 0.4936, 0.2038, 0.9233], ["O", 0.1324, 0.4844, 0.92], ["O", 0.3802, 0.185, 0.6083], ["O", 0.5426, 0.9877, 0.6145], ["O", 0.8169, 0.6791, 0.9643], ["O", 0.1448, 0.2015, 0.7264], ["O", 0.1617, 0.133, 0.6472], ["O", 0.8545, 0.4665, 0.7783], ["O", 0.4034, 0.6508, 0.6888], ["P", 0.5085, 0.2339, 0.736], ["O", 0.4794, 0.217, 0.8489], ["P", 0.8334, 0.3356, 0.9551], ["P", 0.4076, 0.1153, 0.9463], ["O", 0.8129, 0.2826, 0.6594], ["O", 0.5051, 0.2945, 0.6503], ["O", 0.6454, 0.3362, 0.6087]]}, "definitions": "The barrier for holes is the channel's valence edge less the insulator's, and that for electrons is the insulator's conduction edge less the channel's. By our own rule, the glass's valence edge passes over one filled level for every 20 anions, which in oxides usually puts it 0.2 to 0.7 eV under the highest, and with nitrogen can put it further. Its conduction edge passes over up to as many empty levels that are spread over fewer than ten atoms.", "run_times": ["r²SCAN and HSE06 on the channel's crystal (4 atoms): 11 s on 16 vCPUs (Intel Xeon).", "melt, quench and vibrations of the glass with PET-MAD, 6 runs (99 atoms): 812 to 2,364 s each on 4 vCPUs (AMD EPYC, Intel Xeon).", "r²SCAN relaxation of the glass in the DFT code, 6 runs (99 atoms): 220 to 445 s each on 16 vCPUs (AMD EPYC).", "levels of the glass in the DFT code, once with HSE06 and twice with dielectric-dependent PBE0, 6 runs (99 atoms): 234 to 857 s each on 16 vCPUs (AMD EPYC, Intel Xeon).", "melt and quench of the insulator on the channel with PET-MAD, 10 runs (289 atoms): 645 to 1,765 s each on 16 vCPUs (AMD EPYC, Intel Xeon).", "r²SCAN relaxation of the stack in the DFT code, 10 runs (379 atoms): 532 to 1,893 s each on 16 vCPUs (AMD EPYC, Intel Xeon)."]}